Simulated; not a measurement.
{"series": "COOH* → CO2* + H*, on the clean faces of conductors", "what_changes": "the face", "about": "These values are gathered from the members' own records, and the series may have further members that aren't given here. A pair of members is compared in the methods that have both. The methods disagree on it if two put it in opposite orders, each by more than any stated margin, and it's otherwise too close to tell if one is within that margin. Signs are counted likewise. A percentage is null where the mean size is within the margin. Agreement between methods doesn't show that they're right.", "quantities": [{"quantity": "the reaction's energy, in eV", "methods_and_checks": ["Plane-wave PAW DFT. rev-vdW-DF2 made the structures and vibrations, from starts that learned potentials proposed, and r²SCAN+rVV10, optB88-vdW and RPBE are single points on those structures. optB88-vdW is close kin to rev-vdW-DF2, so their agreement shows little, and RPBE has no dispersion, so it binds large fragments too weakly. A star marks what is adsorbed. Each fragment is alone in its cell on a clean face, where a film that grows is crowded and rough. Energies are electronic, with no zero-point energy unless they say so. Against 9 binding energies of H, O and small molecules on Ru, Rh and Ir, derived from measurements, the mean absolute error was 0.33 eV (29% of the mean size) in rev-vdW-DF2, 0.49 (43%) in r²SCAN+rVV10, 0.33 (29%) in optB88-vdW and 0.29 (25%) in RPBE. In rev-vdW-DF2, all of them were too strong. RPBE's error is mostly that of NH₃ and two alkanes, which it binds too weakly or not at all. In rev-vdW-DF2, 7 differences between them of over 0.2 eV (0.61 on average) were 25% off, and 100% had the right sign. So rev-vdW-DF2 missed our pass mark (0.2 eV and 25%, with differences under 50% off and 85% right in sign). Trends between faces are barely tested. No measured case had a halogen, a precursor or a large ligand, or was on Mo or a compound."], "members": [{"member": "Al₃Sc(111)", "rev-vdW-DF2": -0.86, "r²SCAN+rVV10": -0.85, "optB88-vdW": -0.96, "RPBE": -0.54}, {"member": "Al₃Ta(110)", "rev-vdW-DF2": -0.13, "r²SCAN+rVV10": -0.08, "optB88-vdW": -0.15, "RPBE": 0.18}, {"member": "Al₃Ti(110)", "rev-vdW-DF2": -0.42, "r²SCAN+rVV10": -0.34, "optB88-vdW": -0.43, "RPBE": -0.01}, {"member": "C49-TiSi₂(021)", "rev-vdW-DF2": -0.14, "r²SCAN+rVV10": -0.11, "optB88-vdW": -0.19, "RPBE": -0.1}, {"member": "C54-TiSi₂(111)", "rev-vdW-DF2": -0.18, "r²SCAN+rVV10": -0.19, "optB88-vdW": -0.23, "RPBE": -0.62}, {"member": "C54-TiSi₂(131)", "rev-vdW-DF2": -0.57, "r²SCAN+rVV10": -0.54, "optB88-vdW": -0.61, "RPBE": -0.52}, {"member": "Co(0001)", "rev-vdW-DF2": -0.15, "r²SCAN+rVV10": -0.12, "optB88-vdW": -0.21, "RPBE": -0.69}, {"member": "CoAl(110)", "rev-vdW-DF2": -0.52, "r²SCAN+rVV10": -0.42, "optB88-vdW": -0.55, "RPBE": -0.37}, {"member": "CoSi(100)", "rev-vdW-DF2": 0.22, "r²SCAN+rVV10": 0.28, "optB88-vdW": 0.18, "RPBE": 0.2}, {"member": "CoSi₂(110)", "rev-vdW-DF2": -0.08, "r²SCAN+rVV10": -0.24, "optB88-vdW": -0.03, "RPBE": 0.17}, {"member": "CoSi₂(111)", "rev-vdW-DF2": -0.33, "r²SCAN+rVV10": -0.39, "optB88-vdW": -0.33, "RPBE": -0.25}, {"member": "CsCl-type RuSi(110)", "rev-vdW-DF2": 0.12, "r²SCAN+rVV10": 0.1, "optB88-vdW": 0.1, "RPBE": -0.26}, {"member": "Cu(111)", "rev-vdW-DF2": -0.5, "r²SCAN+rVV10": -0.43, "optB88-vdW": -0.52, "RPBE": -0.89}, {"member": "D0₂₃-ZrAl₃(110)", "rev-vdW-DF2": -0.13, "r²SCAN+rVV10": -0.06, "optB88-vdW": -0.15, "RPBE": 0.13}, {"member": "HfN(100)", "rev-vdW-DF2": -0.57, "r²SCAN+rVV10": -0.89, "optB88-vdW": -0.69, "RPBE": -0.58}, {"member": "HfSi(210)", "rev-vdW-DF2": -0.7, "r²SCAN+rVV10": -0.7, "optB88-vdW": -0.73, "RPBE": -0.71}, {"member": "Ir(100)", "rev-vdW-DF2": 0.23, "r²SCAN+rVV10": 0.1, "optB88-vdW": 0.28, "RPBE": 0.5}, {"member": "Ir(111)", "rev-vdW-DF2": 0.29, "r²SCAN+rVV10": 0.4, "optB88-vdW": 0.2, "RPBE": -0.15}, {"member": "Ir(211)", "rev-vdW-DF2": -0.02, "r²SCAN+rVV10": -0.04, "optB88-vdW": -0.01, "RPBE": -0.02}, {"member": "IrAl(110)", "rev-vdW-DF2": 0.05, "r²SCAN+rVV10": 0.0, "optB88-vdW": 0.01, "RPBE": 0.23}, {"member": "IrSi(011)", "rev-vdW-DF2": -0.11, "r²SCAN+rVV10": -0.17, "optB88-vdW": -0.11, "RPBE": -0.11}, {"member": "MnP-type RhSi(011)", "rev-vdW-DF2": -0.18, "r²SCAN+rVV10": -0.19, "optB88-vdW": -0.29, "RPBE": -0.26}, {"member": "Mo(110)", "rev-vdW-DF2": -0.83, "r²SCAN+rVV10": -0.87, "optB88-vdW": -0.86, "RPBE": -0.68}, {"member": "Mo(111)", "rev-vdW-DF2": -1.06, "r²SCAN+rVV10": -1.12, "optB88-vdW": -1.09, "RPBE": -1.08}, {"member": "Mo(321)", "rev-vdW-DF2": -1.23, "r²SCAN+rVV10": -1.33, "optB88-vdW": -1.24, "RPBE": -0.97}, {"member": "Mo₃Si(110)", "rev-vdW-DF2": 0.07, "r²SCAN+rVV10": 0.07, "optB88-vdW": 0.09, "RPBE": 0.34}, {"member": "Mo₅Si₃(110)", "rev-vdW-DF2": -0.31, "r²SCAN+rVV10": -0.37, "optB88-vdW": -0.34, "RPBE": -0.17}, {"member": "NbSi₂(10-12)", "note": "CO2* moves an atom of the slab by 1.4 Å, so it doesn't simply lie on the face as that was cut.", "rev-vdW-DF2": -0.24, "r²SCAN+rVV10": -0.27, "optB88-vdW": -0.36, "RPBE": -0.16}, {"member": "Ni(111)", "rev-vdW-DF2": -0.15, "r²SCAN+rVV10": -0.01, "optB88-vdW": -0.18, "RPBE": -0.57}, {"member": "NiAl(100)", "rev-vdW-DF2": -1.02, "r²SCAN+rVV10": -1.13, "optB88-vdW": -1.12, "RPBE": -0.8}, {"member": "NiAl(110)", "rev-vdW-DF2": -0.38, "r²SCAN+rVV10": -0.47, "optB88-vdW": -0.39, "RPBE": -0.13}, {"member": "NiSi(010)", "rev-vdW-DF2": -0.47, "r²SCAN+rVV10": -0.59, "optB88-vdW": -0.55, "RPBE": -0.55}, {"member": "NiSi(111)", "rev-vdW-DF2": -0.55, "r²SCAN+rVV10": -0.59, "optB88-vdW": -0.64, "RPBE": -0.63}, {"member": "NiSi₂(111)", "rev-vdW-DF2": -0.27, "r²SCAN+rVV10": -0.35, "optB88-vdW": -0.3, "RPBE": 0.07}, {"member": "Ni₂Al₃(10-11)", "rev-vdW-DF2": -0.83, "r²SCAN+rVV10": -0.86, "optB88-vdW": -0.94, "RPBE": -0.69}, {"member": "Pt(111)", "rev-vdW-DF2": 0.0, "r²SCAN+rVV10": 0.09, "optB88-vdW": -0.04, "RPBE": -0.4}, {"member": "PtSi(011)", "rev-vdW-DF2": -0.55, "r²SCAN+rVV10": -0.73, "optB88-vdW": -0.58, "RPBE": -0.5}, {"member": "Rh(100)", "rev-vdW-DF2": 0.1, "r²SCAN+rVV10": 0.01, "optB88-vdW": 0.09, "RPBE": 0.18}, {"member": "Rh(111)", "rev-vdW-DF2": 0.13, "r²SCAN+rVV10": 0.21, "optB88-vdW": 0.09, "RPBE": -0.26}, {"member": "Rh(211)", "rev-vdW-DF2": -0.23, "r²SCAN+rVV10": -0.45, "optB88-vdW": -0.16, "RPBE": 0.27}, {"member": "RhAl(110)", "rev-vdW-DF2": -0.06, "r²SCAN+rVV10": 0.0, "optB88-vdW": -0.09, "RPBE": 0.12}, {"member": "Ru(0001)", "rev-vdW-DF2": -0.15, "r²SCAN+rVV10": -0.25, "optB88-vdW": -0.09, "RPBE": 0.04}, {"member": "Ru(10-11)", "rev-vdW-DF2": -0.32, "r²SCAN+rVV10": -0.46, "optB88-vdW": -0.28, "RPBE": -0.18}, {"member": "Ru(10-15)", "rev-vdW-DF2": -0.62, "r²SCAN+rVV10": -0.78, "optB88-vdW": -0.56, "RPBE": -0.18}, {"member": "RuAl(100)", "rev-vdW-DF2": -0.7, "r²SCAN+rVV10": -0.68, "optB88-vdW": -0.73, "RPBE": -0.47}, {"member": "RuAl(110)", "rev-vdW-DF2": -0.28, "r²SCAN+rVV10": -0.37, "optB88-vdW": -0.29, "RPBE": -0.15}, {"member": "ScSi(010)", "rev-vdW-DF2": -1.32, "r²SCAN+rVV10": -1.35, "optB88-vdW": -1.39, "RPBE": -0.91}, {"member": "TaSi₂(10-12)", "note": "CO2* moves an atom of the slab by 1.4 Å, so it doesn't simply lie on the face as that was cut.", "rev-vdW-DF2": -0.15, "r²SCAN+rVV10": -0.18, "optB88-vdW": -0.2, "RPBE": 0.07}, {"member": "TiN(100)", "rev-vdW-DF2": 0.0, "r²SCAN+rVV10": -0.16, "optB88-vdW": -0.01, "RPBE": 0.22}, {"member": "Ti₅Si₃(0001)", "note": "COOH* has no spin in r²SCAN+rVV10, which would make the slab a stronger magnet. Its energy includes rev-vdW-DF2's change with spin less the clean slab's, of -0.01 eV. COOH* had the program's warning on its electronic state: unconfirmed state. H* has no spin in r²SCAN+rVV10, which would make the slab a stronger magnet. Its energy includes rev-vdW-DF2's change with spin less the clean slab's, of -0.03 eV. H* had the program's warning on its electronic state: changed order, unconfirmed state. CO2* has no spin in r²SCAN+rVV10, which would make the slab a stronger magnet. Its energy includes rev-vdW-DF2's change with spin less the clean slab's, of -0.02 eV. CO2* had the program's warning on its electronic state: unconfirmed state.", "rev-vdW-DF2": -1.61, "r²SCAN+rVV10": -1.76, "optB88-vdW": -1.66, "RPBE": -1.8}, {"member": "W(110)", "rev-vdW-DF2": -0.85, "r²SCAN+rVV10": -0.95, "optB88-vdW": -0.84, "RPBE": -0.72}, {"member": "ZrSi₂(021)", "rev-vdW-DF2": -0.27, "r²SCAN+rVV10": -0.2, "optB88-vdW": -0.29, "RPBE": -0.01}, {"member": "hexagonal MoSi₂(10-11)", "note": "COOH* moves an atom of the slab by 0.85 Å, so it doesn't simply lie on the face as that was cut.", "rev-vdW-DF2": -0.28, "r²SCAN+rVV10": -0.23, "optB88-vdW": -0.27, "RPBE": -0.13}, {"member": "tetragonal MoSi₂(110)", "rev-vdW-DF2": -0.31, "r²SCAN+rVV10": -0.43, "optB88-vdW": -0.32, "RPBE": -0.01}, {"member": "tetragonal MoSi₂(112)", "rev-vdW-DF2": -0.84, "r²SCAN+rVV10": -0.83, "optB88-vdW": -0.89, "RPBE": -0.83}, {"member": "tetragonal WSi₂(112)", "rev-vdW-DF2": -0.87, "r²SCAN+rVV10": -0.89, "optB88-vdW": -0.91, "RPBE": -0.85}, {"member": "β-Mo₂N(001)", "rev-vdW-DF2": -0.79, "r²SCAN+rVV10": -0.8, "optB88-vdW": -0.75, "RPBE": -0.7}, {"member": "γ-TiAl(110)", "rev-vdW-DF2": -1.04, "r²SCAN+rVV10": -1.06, "optB88-vdW": -1.09, "RPBE": -0.95}, {"member": "δ-Ni₂Si(100)", "rev-vdW-DF2": 0.06, "r²SCAN+rVV10": 0.0, "optB88-vdW": 0.11, "RPBE": 0.07}, {"member": "ε-TaN(10-11)", "rev-vdW-DF2": -1.15, "r²SCAN+rVV10": -1.2, "optB88-vdW": -1.18, "RPBE": -0.97}, {"member": "η₂-CuAl(001)", "rev-vdW-DF2": -0.52, "r²SCAN+rVV10": -0.45, "optB88-vdW": -0.66, "RPBE": -0.31}, {"member": "θ-CuAl₂(001)", "rev-vdW-DF2": -0.67, "r²SCAN+rVV10": -0.8, "optB88-vdW": -0.82, "RPBE": -0.47}, {"member": "θ-CuAl₂(101)", "rev-vdW-DF2": -0.31, "r²SCAN+rVV10": -0.29, "optB88-vdW": -0.4, "RPBE": -0.08}], "agreement": {"margin": 0.05, "all methods but RPBE": {"on_each_member's_sign": {"agree": 54, "disagree": 0, "too_close_to_tell": 9}, "on_each_pair's_order": {"agree": 1634, "disagree": 66, "too_close_to_tell": 253}}, "all methods": {"on_each_member's_sign": {"agree": 42, "disagree": 12, "too_close_to_tell": 9}, "on_each_pair's_order": {"agree": 1344, "disagree": 342, "too_close_to_tell": 267}}, "r²SCAN+rVV10 against rev-vdW-DF2": {"on_each_member's_sign": {"agree": 55, "disagree": 0, "too_close_to_tell": 8}, "on_each_pair's_order": {"agree": 1678, "disagree": 24, "too_close_to_tell": 251}, "mean_difference": -0.0351, "mean_absolute_difference_as_percent_of_the_mean_size": 16.8, "mean_absolute_difference_in_changes_between_members_as_percent_of_their_mean_size": 21.4}, "optB88-vdW against rev-vdW-DF2": {"on_each_member's_sign": {"agree": 58, "disagree": 0, "too_close_to_tell": 5}, "on_each_pair's_order": {"agree": 1736, "disagree": 5, "too_close_to_tell": 212}, "mean_difference": -0.0317, "mean_absolute_difference_as_percent_of_the_mean_size": 10.5, "mean_absolute_difference_in_changes_between_members_as_percent_of_their_mean_size": 11.7}, "RPBE against rev-vdW-DF2": {"on_each_member's_sign": {"agree": 45, "disagree": 10, "too_close_to_tell": 8}, "on_each_pair's_order": {"agree": 1438, "disagree": 245, "too_close_to_tell": 270}, "mean_difference": 0.0786, "mean_absolute_difference_as_percent_of_the_mean_size": 45.3, "mean_absolute_difference_in_changes_between_members_as_percent_of_their_mean_size": 54.4}}}, {"quantity": "the barrier, as the rise from the reactants to the highest of them, the top and the products, in eV", "methods_and_checks": ["Plane-wave PAW DFT. rev-vdW-DF2 made the structures and vibrations, from starts that learned potentials proposed, and r²SCAN+rVV10, optB88-vdW and RPBE are single points on those structures. optB88-vdW is close kin to rev-vdW-DF2, so their agreement shows little, and RPBE has no dispersion, so it binds large fragments too weakly. A star marks what is adsorbed. Each fragment is alone in its cell on a clean face, where a film that grows is crowded and rough. Energies are electronic, with no zero-point energy unless they say so. Against 15 barriers of small molecules on Ru, Rh, Ir and NiAl, derived from measurements (three are those of functionals that match molecular beams, one of them RPBE), the mean absolute error was 0.41 eV (46% of the mean size) in rev-vdW-DF2, 0.50 (55%) in r²SCAN+rVV10, 0.35 (39%) in optB88-vdW and 0.16 (18%) in RPBE. On average rev-vdW-DF2 put the 7 from the gas 0.56 eV (77%) too low, the 5 splittings on the surface 0.29 eV (31%) too low and the 3 recombinations 0.28 eV (22%) too high. In rev-vdW-DF2, 29 differences between them of over 0.2 eV (0.87 on average) were 58% off, and 86% had the right sign. So rev-vdW-DF2 missed our pass mark (0.2 eV and 25%, with differences under 50% off and 85% right in sign). RPBE met it. Trends between faces are barely tested. No measured case had a halogen, a precursor or a large ligand, or was on Mo or a silicide."], "members": [{"member": "Al₃Sc(111)", "rev-vdW-DF2": 0.71, "r²SCAN+rVV10": 0.84, "optB88-vdW": 0.74, "RPBE": 0.62}, {"member": "Al₃Ta(110)", "note": "Further bonds part past its top.", "rev-vdW-DF2": 0.88, "r²SCAN+rVV10": 0.96, "optB88-vdW": 0.95, "RPBE": 1.21}, {"member": "Al₃Ti(110)", "note": "Further bonds part past its top.", "rev-vdW-DF2": 0.61, "r²SCAN+rVV10": 0.7, "optB88-vdW": 0.64, "RPBE": 0.96}, {"member": "C49-TiSi₂(021)", "rev-vdW-DF2": 0.71, "r²SCAN+rVV10": 0.83, "optB88-vdW": 0.75, "RPBE": 0.97}, {"member": "C54-TiSi₂(111)", "rev-vdW-DF2": 0.83, "r²SCAN+rVV10": 0.91, "optB88-vdW": 0.84, "RPBE": 0.94}, {"member": "C54-TiSi₂(131)", "rev-vdW-DF2": 0.43, "r²SCAN+rVV10": 0.48, "optB88-vdW": 0.45, "RPBE": 0.45}, {"member": "Co(0001)", "rev-vdW-DF2": 0.99, "r²SCAN+rVV10": 1.16, "optB88-vdW": 1.02, "RPBE": 0.99}, {"member": "CoAl(110)", "rev-vdW-DF2": 1.05, "r²SCAN+rVV10": 1.36, "optB88-vdW": 1.04, "RPBE": 1.03}, {"member": "CoSi(100)", "rev-vdW-DF2": 1.19, "r²SCAN+rVV10": 1.28, "optB88-vdW": 1.23, "RPBE": 1.21}, {"member": "CoSi₂(110)", "rev-vdW-DF2": 0.91, "r²SCAN+rVV10": 1.02, "optB88-vdW": 0.92, "RPBE": 1.05}, {"member": "CoSi₂(111)", "rev-vdW-DF2": 1.02, "r²SCAN+rVV10": 1.13, "optB88-vdW": 1.01, "RPBE": 1.07}, {"member": "CsCl-type RuSi(110)", "rev-vdW-DF2": 1.05, "r²SCAN+rVV10": 1.24, "optB88-vdW": 1.04, "RPBE": 1.17}, {"member": "Cu(111)", "rev-vdW-DF2": 1.23, "r²SCAN+rVV10": 1.32, "optB88-vdW": 1.28, "RPBE": 1.3}, {"member": "D0₂₃-ZrAl₃(110)", "rev-vdW-DF2": 1.23, "r²SCAN+rVV10": 1.36, "optB88-vdW": 1.26, "RPBE": 1.39}, {"member": "HfN(100)", "rev-vdW-DF2": 1.09, "r²SCAN+rVV10": 1.02, "optB88-vdW": 1.04, "RPBE": 1.29}, {"member": "HfSi(210)", "rev-vdW-DF2": 0.51, "r²SCAN+rVV10": 0.57, "optB88-vdW": 0.54, "RPBE": 0.53}, {"member": "Ir(100)", "rev-vdW-DF2": 1.07, "r²SCAN+rVV10": 1.15, "optB88-vdW": 1.09, "RPBE": 1.16}, {"member": "Ir(111)", "rev-vdW-DF2": 1.01, "r²SCAN+rVV10": 1.11, "optB88-vdW": 1.03, "RPBE": 1.1}, {"member": "Ir(211)", "rev-vdW-DF2": 1.01, "r²SCAN+rVV10": 1.09, "optB88-vdW": 1.05, "RPBE": 1.08}, {"member": "IrAl(110)", "rev-vdW-DF2": 0.85, "r²SCAN+rVV10": 1.01, "optB88-vdW": 0.86, "RPBE": 0.95}, {"member": "IrSi(011)", "rev-vdW-DF2": 0.65, "r²SCAN+rVV10": 0.61, "optB88-vdW": 0.77, "RPBE": 0.79}, {"member": "MnP-type RhSi(011)", "rev-vdW-DF2": 0.74, "r²SCAN+rVV10": 0.83, "optB88-vdW": 0.76, "RPBE": 0.81}, {"member": "Mo(110)", "rev-vdW-DF2": 0.7, "r²SCAN+rVV10": 0.79, "optB88-vdW": 0.73, "RPBE": 0.82}, {"member": "Mo(111)", "rev-vdW-DF2": 0.46, "r²SCAN+rVV10": 0.52, "optB88-vdW": 0.53, "RPBE": 0.55}, {"member": "Mo(321)", "rev-vdW-DF2": 0.57, "r²SCAN+rVV10": 0.66, "optB88-vdW": 0.63, "RPBE": 0.83}, {"member": "Mo₃Si(110)", "rev-vdW-DF2": 0.92, "r²SCAN+rVV10": 0.93, "optB88-vdW": 0.95, "RPBE": 1.14}, {"member": "Mo₅Si₃(110)", "rev-vdW-DF2": 0.88, "r²SCAN+rVV10": 1.0, "optB88-vdW": 0.88, "RPBE": 0.93}, {"member": "NbSi₂(10-12)", "note": "CO2* moves an atom of the slab by 1.4 Å, so it doesn't simply lie on the face as that was cut.", "rev-vdW-DF2": 0.78, "r²SCAN+rVV10": 0.86, "optB88-vdW": 0.75, "RPBE": 0.81}, {"member": "Ni(111)", "rev-vdW-DF2": 0.93, "r²SCAN+rVV10": 1.05, "optB88-vdW": 0.97, "RPBE": 1.01}, {"member": "NiAl(100)", "rev-vdW-DF2": 0.75, "r²SCAN+rVV10": 0.8, "optB88-vdW": 0.76, "RPBE": 0.97}, {"member": "NiAl(110)", "rev-vdW-DF2": 0.94, "r²SCAN+rVV10": 0.95, "optB88-vdW": 0.96, "RPBE": 1.26}, {"member": "NiSi(010)", "rev-vdW-DF2": 0.54, "r²SCAN+rVV10": 0.55, "optB88-vdW": 0.54, "RPBE": 0.57}, {"member": "NiSi(111)", "rev-vdW-DF2": 0.68, "r²SCAN+rVV10": 0.77, "optB88-vdW": 0.7, "RPBE": 0.77}, {"member": "NiSi₂(111)", "rev-vdW-DF2": 0.79, "r²SCAN+rVV10": 0.81, "optB88-vdW": 0.87, "RPBE": 1.05}, {"member": "Ni₂Al₃(10-11)", "rev-vdW-DF2": 0.95, "r²SCAN+rVV10": 1.03, "optB88-vdW": 0.96, "RPBE": 1.14}, {"member": "Pt(111)", "rev-vdW-DF2": 0.76, "r²SCAN+rVV10": 0.9, "optB88-vdW": 0.71, "RPBE": 0.63}, {"member": "PtSi(011)", "rev-vdW-DF2": 0.68, "r²SCAN+rVV10": 0.69, "optB88-vdW": 0.75, "RPBE": 1.04}, {"member": "Rh(100)", "rev-vdW-DF2": 1.04, "r²SCAN+rVV10": 1.17, "optB88-vdW": 1.02, "RPBE": 0.91}, {"member": "Rh(111)", "rev-vdW-DF2": 0.96, "r²SCAN+rVV10": 1.05, "optB88-vdW": 0.98, "RPBE": 1.06}, {"member": "Rh(211)", "rev-vdW-DF2": 0.86, "r²SCAN+rVV10": 0.88, "optB88-vdW": 0.9, "RPBE": 1.06}, {"member": "RhAl(110)", "rev-vdW-DF2": 1.08, "r²SCAN+rVV10": 1.27, "optB88-vdW": 1.09, "RPBE": 1.18}, {"member": "Ru(0001)", "rev-vdW-DF2": 0.95, "r²SCAN+rVV10": 0.98, "optB88-vdW": 1.03, "RPBE": 1.15}, {"member": "Ru(10-11)", "rev-vdW-DF2": 0.82, "r²SCAN+rVV10": 0.89, "optB88-vdW": 0.83, "RPBE": 0.79}, {"member": "Ru(10-15)", "rev-vdW-DF2": 0.75, "r²SCAN+rVV10": 0.75, "optB88-vdW": 0.8, "RPBE": 1.05}, {"member": "RuAl(100)", "rev-vdW-DF2": 1.26, "r²SCAN+rVV10": 1.17, "optB88-vdW": 1.41, "RPBE": 1.61}, {"member": "RuAl(110)", "rev-vdW-DF2": 0.95, "r²SCAN+rVV10": 1.02, "optB88-vdW": 0.99, "RPBE": 0.99}, {"member": "ScSi(010)", "rev-vdW-DF2": 0.88, "r²SCAN+rVV10": 0.97, "optB88-vdW": 0.94, "RPBE": 1.05}, {"member": "TaSi₂(10-12)", "note": "CO2* moves an atom of the slab by 1.4 Å, so it doesn't simply lie on the face as that was cut.", "rev-vdW-DF2": 0.73, "r²SCAN+rVV10": 0.8, "optB88-vdW": 0.7, "RPBE": 0.76}, {"member": "TiN(100)", "rev-vdW-DF2": 0.93, "r²SCAN+rVV10": 1.03, "optB88-vdW": 1.08, "RPBE": 1.22}, {"member": "Ti₅Si₃(0001)", "note": "COOH* has no spin in r²SCAN+rVV10, which would make the slab a stronger magnet. Its energy includes rev-vdW-DF2's change with spin less the clean slab's, of -0.01 eV. COOH* had the program's warning on its electronic state: unconfirmed state. H* has no spin in r²SCAN+rVV10, which would make the slab a stronger magnet. Its energy includes rev-vdW-DF2's change with spin less the clean slab's, of -0.03 eV. H* had the program's warning on its electronic state: changed order, unconfirmed state. CO2* has no spin in r²SCAN+rVV10, which would make the slab a stronger magnet. Its energy includes rev-vdW-DF2's change with spin less the clean slab's, of -0.02 eV. CO2* had the program's warning on its electronic state: unconfirmed state. The top has no spin in r²SCAN+rVV10, which would make the slab a stronger magnet. Its energy includes rev-vdW-DF2's change with spin less the clean slab's, of -0.02 eV. The top had the program's warning on its electronic state: unconfirmed state.", "rev-vdW-DF2": 0.79, "r²SCAN+rVV10": 0.78, "optB88-vdW": 0.79, "RPBE": 0.56}, {"member": "W(110)", "rev-vdW-DF2": 0.7, "r²SCAN+rVV10": 0.72, "optB88-vdW": 0.76, "RPBE": 0.86}, {"member": "ZrSi₂(021)", "rev-vdW-DF2": 0.64, "r²SCAN+rVV10": 0.77, "optB88-vdW": 0.68, "RPBE": 0.91}, {"member": "hexagonal MoSi₂(10-11)", "note": "COOH* moves an atom of the slab by 0.85 Å, so it doesn't simply lie on the face as that was cut.", "rev-vdW-DF2": 0.93, "r²SCAN+rVV10": 1.05, "optB88-vdW": 0.96, "RPBE": 0.88}, {"member": "tetragonal MoSi₂(110)", "rev-vdW-DF2": 0.85, "r²SCAN+rVV10": 0.88, "optB88-vdW": 0.92, "RPBE": 0.88}, {"member": "tetragonal MoSi₂(112)", "rev-vdW-DF2": 0.18, "r²SCAN+rVV10": 0.22, "optB88-vdW": 0.17, "RPBE": 0.17}, {"member": "tetragonal WSi₂(112)", "rev-vdW-DF2": 0.16, "r²SCAN+rVV10": 0.2, "optB88-vdW": 0.16, "RPBE": 0.15}, {"member": "β-Mo₂N(001)", "rev-vdW-DF2": 0.82, "r²SCAN+rVV10": 0.88, "optB88-vdW": 0.89, "RPBE": 0.94}, {"member": "γ-TiAl(110)", "rev-vdW-DF2": 0.63, "r²SCAN+rVV10": 0.76, "optB88-vdW": 0.62, "RPBE": 0.82}, {"member": "δ-Ni₂Si(100)", "rev-vdW-DF2": 1.18, "r²SCAN+rVV10": 1.23, "optB88-vdW": 1.23, "RPBE": 1.18}, {"member": "ε-TaN(10-11)", "rev-vdW-DF2": 0.32, "r²SCAN+rVV10": 0.33, "optB88-vdW": 0.37, "RPBE": 0.49}, {"member": "η₂-CuAl(001)", "rev-vdW-DF2": 0.98, "r²SCAN+rVV10": 1.08, "optB88-vdW": 0.99, "RPBE": 1.2}, {"member": "θ-CuAl₂(001)", "rev-vdW-DF2": 0.84, "r²SCAN+rVV10": 1.02, "optB88-vdW": 0.83, "RPBE": 0.9}, {"member": "θ-CuAl₂(101)", "rev-vdW-DF2": 0.88, "r²SCAN+rVV10": 1.04, "optB88-vdW": 0.87, "RPBE": 0.96}], "agreement": {"margin": 0.05, "all methods but RPBE": {"on_each_member's_sign": {"agree": 63, "disagree": 0}, "on_each_pair's_order": {"agree": 1464, "disagree": 48, "too_close_to_tell": 441}}, "all methods": {"on_each_member's_sign": {"agree": 63, "disagree": 0}, "on_each_pair's_order": {"agree": 1226, "disagree": 252, "too_close_to_tell": 475}}, "r²SCAN+rVV10 against rev-vdW-DF2": {"on_each_member's_sign": {"agree": 63, "disagree": 0}, "on_each_pair's_order": {"agree": 1552, "disagree": 19, "too_close_to_tell": 382}, "mean_difference": 0.0797, "mean_absolute_difference_as_percent_of_the_mean_size": 10.4, "mean_absolute_difference_in_changes_between_members_as_percent_of_their_mean_size": 27.5}, "optB88-vdW against rev-vdW-DF2": {"on_each_member's_sign": {"agree": 63, "disagree": 0}, "on_each_pair's_order": {"agree": 1581, "disagree": 5, "too_close_to_tell": 367}, "mean_difference": 0.0286, "mean_absolute_difference_as_percent_of_the_mean_size": 4.4, "mean_absolute_difference_in_changes_between_members_as_percent_of_their_mean_size": 16.6}, "RPBE against rev-vdW-DF2": {"on_each_member's_sign": {"agree": 63, "disagree": 0}, "on_each_pair's_order": {"agree": 1356, "disagree": 147, "too_close_to_tell": 450}, "mean_difference": 0.113, "mean_absolute_difference_as_percent_of_the_mean_size": 16.3, "mean_absolute_difference_in_changes_between_members_as_percent_of_their_mean_size": 55.2}}}]}